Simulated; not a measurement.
{"formula": "K2PdC2", "space_group": "P-3m1", "property": "Seebeck coefficient against doping and temperature", "of": {"carriers": "holes"}, "method": {"name": "Boltzmann equation at a constant relaxation time, on r²SCAN's bands with spin–orbit coupling", "program": "The DFT code and BoltzTraP2 26.3.1", "known_error": "In our only tests with gaps over 1 eV in r²SCAN, on three oxides and TiCoSb, whose gaps reach 2.2 eV, it fell short of all 14 measured coefficients, typically by a third."}, "notes": ["BoltzTraP2 interpolated the bands from 427 k-points that symmetry leaves distinct, and misses further points near the edges by about 1 meV.", "Each mass is that of one parabolic band with as many holes and the same conductivity or Seebeck coefficient.", "While one sign of carrier conducts, the coefficient depends on how the relaxation time changes with energy, and not on its length. The second set of values has scattering in proportion to the density of states, which in doped crystals missed measurements by more, nearly always falling short, and sometimes had the wrong sign.", "Doping only moves the Fermi level in the static crystal's bands, which is crude at 10²¹ per cm³. Phonon drag and polarons are left out, and whether the crystal can be so doped or so heated isn't calculated.", "The remaining notes are on the crystal's structure and ground state.", "In an intermetallic compound, boride, carbide or silicide of a transition metal, the gap in r²SCAN can be too wide as well as too narrow."], "caution": "Some of these results are doubtful; see the notes after them.", "structure": {"cell": {"a": 5.113, "c": 5.26}, "sites": [["K", "2d", "1/3", "2/3", 0.2826], ["Pd", "1a", 0, 0, 0], ["C", "2c", 0, 0, 0.38]], "relaxed_in": "r²SCAN", "starting_structure": "a calculated one from the Materials Project"}, "values": {"net_doping_per_cm3": [1e+18, 1e+19, 1e+20, 1e+21], "seebeck_coefficient_microvolt_per_K": {"300 K": [718, 520, 321, 120], "600 K": [773, 575, 376, 178], "900 K": [801, 607, 408, 210]}, "seebeck_coefficient_with_scattering_by_density_of_states_microvolt_per_K": {"300 K": [716, 518, 324, 132], "600 K": [769, 571, 372, 170], "900 K": [777, 601, 402, 203]}, "seebeck_coefficient_by_axis_microvolt_per_K": {"a": {"300 K": [644, 446, 247, 44], "600 K": [700, 503, 305, 114], "900 K": [428, 603, 412, 249]}, "c": {"300 K": [718, 520, 322, 121], "600 K": [773, 575, 376, 179], "900 K": [803, 607, 408, 210]}}, "conductivity_over_relaxation_time_1e18_per_ohm_m_s": {"300 K": [0.036, 0.36, 3.6, 35], "600 K": [0.034, 0.34, 3.4, 33], "900 K": [0.033, 0.33, 3.3, 32]}, "conductivity_over_relaxation_time_by_axis_1e18_per_ohm_m_s": {"a": {"300 K": [0.00034, 0.0033, 0.031, 0.17], "600 K": [0.00018, 0.0018, 0.017, 0.12], "900 K": [0.00017, 0.0014, 0.013, 0.11]}, "c": {"300 K": [0.11, 1.1, 11, 100], "600 K": [0.1, 1.0, 10, 100], "900 K": [0.098, 0.98, 9.8, 96]}}, "undoped_seebeck_coefficient_microvolt_per_K": {"900 K": -201}, "undoped_seebeck_coefficient_with_scattering_by_density_of_states_microvolt_per_K": {"900 K": -727}, "undoped_seebeck_coefficient_by_axis_microvolt_per_K": {"a": {"900 K": -926}, "c": {"900 K": 19}}, "undoped_conductivity_over_relaxation_time_1e18_per_ohm_m_s": {"900 K": 0.0028}, "undoped_conductivity_over_relaxation_time_by_axis_1e18_per_ohm_m_s": {"a": {"900 K": 0.00099}, "c": {"900 K": 0.0065}}, "undoped_carriers_of_each_sign_per_cm3": {"900 K": 3.1e+16}, "fermi_level_below_the_valence_band_top_eV": {"300 K": [-0.16, -0.1, -0.03, 0.05], "600 K": [-0.36, -0.24, -0.12, 0.03], "900 K": [-0.57, -0.39, -0.21, -0.01]}, "conductivity_mass_in_electron_masses": {"300 K": [0.79, 0.79, 0.79, 0.81], "600 K": [0.82, 0.82, 0.83, 0.84], "900 K": [0.86, 0.86, 0.86, 0.88]}, "seebeck_mass_in_electron_masses": {"300 K": [5.7, 5.7, 5.6, 4.5], "600 K": [4.4, 4.4, 4.3, 4.0], "900 K": [3.7, 3.7, 3.7, 3.5]}, "highest_power_factor_over_relaxation_time_1e10_W_per_m_K2_s": {"300 K": 58, "600 K": 110, "900 K": 140}, "doping_at_that_power_factor_per_cm3": {"300 K": 5e+20, "600 K": 1e+21, "900 K": 1e+21}, "seebeck_coefficient_at_that_power_factor_microvolt_per_K": {"300 K": 178, "600 K": 178, "900 K": 210}, "gap_of_these_bands_eV": 1.5}, "ground_state": {"method": "r²SCAN", "program": "dft", "energy_above_hull_meV_per_atom": 0, "magnetic_order": "none"}, "notes_on_the_results": {"notes": ["The bands have a gap of 1.50 eV, against a gap of 1.58 eV without spin–orbit coupling.", "Within 0.3 eV of their top, the valence bands have maxima at A (one valley) and at A (one valley, 0.14 eV lower). Valleys with a barrier of under 15 meV between them count as one.", "At 900 K and light doping, the undoped crystal's own electrons and holes shrink the second set's values, which then hang on the gap.", "The undoped values hang on the gap, and the coefficient above all on the assumption that electrons and holes have the same relaxation time. At 900 K they hold only for a perfect crystal, since a real one's defects can outnumber so few carriers. At 900 K the coefficient can be tens of μV/K off, since the sums count no state over 18 kT from the Fermi level. At 300 and 600 K the gap is too wide for the sums to give them.", "The values without an axis are for grains of all orientations side by side. It can conduct under 5% as well in the plane of a and b as it does at best, so the coefficient there is of little use.", "The highest power factor is sought among the dopings of 10¹⁷ to 10²¹ per cm³ that give the coefficient the carriers' own sign, and leave the Fermi level within 0.5 eV of the gap. At 600 and 900 K it is still rising at one of those limits."]}, "run_times": {"this_property": ["r²SCAN+SOC single point with band energies, 3 runs (5 atoms, 5×5×5 k-mesh): from 7 s (bands at 55 k-points) to 9 s (bands at 255 k-points) on 16 vCPUs (AMD EPYC), summing to 24 s.", "BoltzTraP2, band interpolation and Boltzmann transport (5 atoms, 6 bands, 427 irreducible k-points): 9 s on 4 vCPUs (AMD EPYC).", "BoltzTraP2, band interpolation and search for valleys (5 atoms, 6 bands, 427 irreducible k-points): 5 s on 4 vCPUs (AMD EPYC).", "Together these used 7.3 vCPU-minutes."]}}